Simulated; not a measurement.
{"material": "amorphous SiO₂/largely crystalline HfO₂ with an oxide layer of 75% Be and 25% Ti", "family": "dipole layers between amorphous silica and largely crystalline hafnia", "design": {"dopant": "Ti", "codopant": "Be", "share": 75}, "added_cations_1e14_per_cm2": {"Be": 5.44, "Ti": 1.81}, "method": "Learned potentials made this structure. NEP89 quenched the two films, and PET-MAD relaxed them, and then, with every mass set to 25 u, melted the middle of the stack at 5000 K, held it at 3200 K for 4.5 ps, cooled it to 1400 K in 9 ps and then to 100 K, and relaxed it. r²SCAN at 500 eV (PAW, Γ point, dipole correction) then relaxed it for up to 12 steps, towards 0.12 eV/Å. Atoms tagged 0 stayed where the potentials put them, and those tagged 2 moved as one body. The undoped stacks' and crystalline oxides' values were calculated beforehand in the DFT code, with the same PAW files. A threshold shift is the vacuum step of a blank, which is the same stack with a layer of HfO₂, less this stack's.", "check_against_measurements": "This method missed its check: for six elements, differences between mean shifts were 0.32 V off, where 0.25 was allowed and predicting no change gives 0.44. That supports a large change's direction, and not its size. The other quantities are unchecked. No measured shift was compared for Be. Measured with Ti alone, in other stacks: about +0.25 V for 1 nm of its oxide (Maeng et al., Applied Physics Letters 96, 082905, 2010).", "limits": "There is no silicon channel, gate metal or fixed charge, and the layer was put at the interface by hand. The potentials have no explicit long-range electrostatics. PET-MAD's energies favour large dipoles more than r²SCAN's do, so it probably exaggerates differences between layers. The slab's free faces can set its gap. The melt's height is fixed by an assumed volume for each oxide, which the added thickness mostly repeats.", "note": "This is one small glass. Its step scatters from glass to glass by 0.6 to 1.2 V, depending on the layer, so only the mean of many is a prediction. A state's shares are as the DFT code divides it among the atoms, and another division would give other shares.", "zero_of_the_shifts": "The blank only adds HfO₂ to HfO₂, which should shift nothing, yet its vacuum step lies 0.26 ± 0.05 V from that of the stack with no layer, for an unknown cause. So the zero of these shifts is unsure by about that much, and those from the blank were mostly more negative than the measured ones.", "threshold_shift_of_all_cells_V": {"mean": 0.125, "standard_error": 0.074, "cells": 128, "mean_from_the_stack_with_no_layer": 0.389}, "r2SCAN": {"vacuum_step_hafnia_less_silica_eV": -1.486, "slab_gap_eV": 3.239, "highest_filled_state_shares": {"O": 0.93, "Si": 0.01, "Hf": 0.03, "Ti": 0.0, "Be": 0.02}, "lowest_empty_state_shares": {"O": 0.21, "Si": 0.01, "Hf": 0.03, "Ti": 0.75, "Be": 0.0}, "threshold_shift_V": -0.375, "largest_force_left_eV_per_angstrom": 0.094, "dopants": {"Be": {"effective_coordination_number": 3.1, "oxygen_bond_angstrom": 1.56, "share_of_its_oxygens_on_Si": 0.5, "share_of_its_oxygens_on_Hf": 0.56}, "Ti": {"effective_coordination_number": 3.78, "oxygen_bond_angstrom": 1.839, "share_of_its_oxygens_on_Si": 0.25, "share_of_its_oxygens_on_Hf": 0.75}}, "Si_O_Si_bridges": 40, "oxygens_on_one_Si": 16, "O_O_bonds": 0}, "structure_from_the_learned_potentials": {"cell_angstrom": [10.5, 10.5, 28.0], "elements": "O O O O Si O Si O O O O O Si O O Si Si Si O Si Si O O O Si O Si O O Si O O O Si O O O O O Si Si O O Si O O O O O Si Si O O O O O O Si Si O Si O O O Si Si O O Si O O Si O Hf Hf O O O O O O O O O O O O Hf O O Hf Hf O O O Hf Hf O O Hf O Hf Hf O Hf Hf Hf Hf O O Hf O Hf O O O O O O O O O O Hf O O O O Hf Hf Hf Hf O O O O Hf O Hf O O Hf O O O Ti O Be Be O O Be O Be O O Be O O O Be Ti", "tags": "010011110010000101000110111100010010000011101100100010111111000110101101212112222211122112221222111211121121112222121111211121222112122222212111111111111111111111", "positions_angstrom": [[7.958, 3.794, 7.696], [6.314, 8.55, 9.973], [5.118, 6.359, 5.396], [9.864, 5.05, 6.145], [2.911, 9.664, 9.636], [0.828, 2.787, 9.864], [3.087, 4.532, 11.036], [6.946, 8.67, 12.314], [9.252, 0.925, 7.847], [0.346, 1.408, 5.714], [7.142, 4.109, 12.28], [6.62, 9.999, 7.71], [1.799, 3.466, 8.658], [5.679, 4.941, 7.485], [5.818, 0.955, 5.537], [8.251, 6.911, 15.093], [1.825, 1.175, 6.392], [6.997, 7.568, 11.03], [1.164, 7.209, 6.603], [4.845, 2.131, 6.088], [5.746, 4.946, 5.852], [6.382, 3.862, 9.761], [4.585, 4.371, 11.587], [1.703, 10.051, 6.397], [0.978, 1.303, 10.529], [1.482, 7.385, 12.734], [3.31, 7.151, 15.882], [6.569, 0.908, 12.62], [5.318, 7.782, 7.726], [0.31, 5.913, 7.177], [3.46, 8.271, 6.051], [2.243, 3.844, 12.246], [8.858, 8.914, 8.876], [5.643, 9.071, 8.659], [2.862, 8.638, 10.882], [2.117, 8.838, 8.476], [7.311, 4.863, 5.387], [4.976, 3.59, 5.336], [1.847, 2.175, 7.68], [2.095, 8.552, 6.878], [9.578, 7.559, 9.477], [0.736, 9.656, 14.015], [7.957, 0.201, 10.466], [9.296, 1.217, 6.218], [6.867, 7.85, 15.077], [3.099, 3.844, 9.534], [4.357, 10.012, 8.977], [9.771, 6.56, 8.202], [8.475, 7.096, 10.588], [6.4, 3.652, 8.169], [5.002, 7.804, 6.126], [8.697, 2.614, 5.642], [0.469, 7.645, 10.279], [8.28, 0.032, 5.668], [10.441, 0.227, 9.945], [8.832, 10.084, 13.026], [2.54, 6.026, 10.755], [9.04, 10.492, 9.209], [7.574, 10.344, 12.018], [8.254, 5.944, 13.862], [6.719, 10.214, 6.073], [3.318, 1.574, 5.814], [5.481, 2.404, 7.598], [0.731, 1.273, 12.141], [0.906, 0.703, 13.648], [8.514, 4.124, 6.2], [2.404, 0.62, 10.142], [6.064, 8.851, 5.448], [6.13, 4.612, 11.191], [6.121, 6.264, 11.191], [1.253, 4.799, 7.909], [1.811, 7.408, 11.193], [6.386, 2.429, 20.841], [8.362, 9.625, 18.579], [7.85, 2.427, 22.233], [9.616, 9.68, 16.99], [10.453, 4.299, 18.929], [1.133, 5.929, 20.844], [1.133, 9.434, 20.84], [1.136, 2.432, 20.85], [9.108, 9.442, 20.643], [3.897, 7.683, 22.599], [10.208, 1.28, 14.651], [10.365, 0.622, 19.062], [6.45, 9.489, 17.687], [6.703, 4.175, 22.663], [3.86, 9.444, 20.644], [0.428, 8.019, 16.895], [0.88, 2.293, 17.384], [3.895, 4.181, 22.61], [5.273, 7.678, 21.134], [7.855, 5.926, 22.232], [7.6, 0.412, 15.233], [1.458, 7.682, 22.652], [9.111, 2.43, 20.651], [5.267, 0.68, 21.133], [6.414, 2.59, 18.277], [5.348, 5.627, 17.063], [7.798, 7.599, 18.649], [0.017, 0.682, 21.135], [2.651, 3.97, 18.657], [5.732, 0.982, 14.481], [6.265, 7.491, 17.256], [6.708, 7.677, 22.659], [4.014, 5.61, 18.594], [1.349, 4.327, 17.048], [7.855, 9.431, 22.229], [4.435, 10.184, 17.731], [7.9, 1.173, 18.473], [5.341, 0.968, 19.025], [2.605, 5.929, 22.229], [6.382, 9.429, 20.844], [2.604, 2.431, 22.238], [9.143, 4.181, 22.607], [9.146, 2.902, 16.546], [1.451, 0.679, 22.662], [2.856, 1.104, 18.637], [2.646, 6.286, 17.189], [0.024, 5.931, 16.952], [5.192, 9.696, 14.131], [9.142, 0.679, 22.608], [10.336, 7.653, 18.832], [5.188, 3.996, 19.068], [9.03, 5.867, 18.425], [6.7, 0.68, 22.658], [1.904, 9.473, 17.335], [3.893, 0.682, 22.606], [1.454, 4.183, 22.664], [0.02, 7.682, 21.131], [9.498, 2.517, 18.448], [2.538, 3.206, 14.076], [0.019, 4.179, 21.138], [4.735, 0.895, 16.342], [9.11, 5.932, 20.647], [9.147, 7.683, 22.6], [3.862, 5.927, 20.647], [2.604, 9.434, 22.228], [3.86, 2.434, 20.652], [5.267, 4.176, 21.138], [8.543, 3.397, 14.347], [6.384, 5.925, 20.847], [4.985, 4.457, 15.407], [5.036, 7.384, 18.963], [4.089, 6.2, 14.815], [4.325, 8.258, 16.543], [1.311, 0.591, 17.915], [3.195, 3.939, 15.998], [9.891, 2.878, 15.057], [7.92, 3.232, 15.711], [0.831, 3.695, 15.097], [4.646, 2.895, 14.144], [3.087, 2.575, 19.247], [9.505, 7.976, 15.229], [8.085, 4.486, 13.38], [7.945, 6.21, 16.582], [2.317, 1.288, 14.161], [1.347, 8.244, 13.914], [1.891, 7.73, 15.318], [7.916, 3.96, 18.632], [6.448, 3.163, 16.264], [6.213, 8.64, 13.884], [9.13, 10.152, 14.832]]}, "structure_after_r2SCAN": {"cell_angstrom": [10.5, 10.5, 28.0], "elements": "O O O O Si O Si O O O O O Si O O Si Si Si O Si Si O O O Si O Si O O Si O O O Si O O O O O Si Si O O Si O O O O O Si Si O O O O O O Si Si O Si O O O Si Si O O Si O O Si O Hf Hf O O O O O O O O O O O O Hf O O Hf Hf O O O Hf Hf O O Hf O Hf Hf O Hf Hf Hf Hf O O Hf O Hf O O O O O O O O O O Hf O O O O Hf Hf Hf Hf O O O O Hf O Hf O O Hf O O O Ti O Be Be O O Be O Be O O Be O O O Be Ti", "tags": "010011110010000101000110111100010010000011101100100010111111000110101101212112222211122112221222111211121121112222121111211121222112122222212111111111111111111111", "positions_angstrom": [[7.958, 3.794, 7.696], [6.329, 8.545, 9.951], [5.118, 6.359, 5.396], [9.864, 5.05, 6.145], [2.907, 9.689, 9.617], [0.801, 2.823, 9.822], [3.061, 4.625, 10.885], [7.098, 8.729, 12.201], [9.252, 0.925, 7.847], [0.346, 1.408, 5.714], [6.802, 4.305, 12.645], [6.62, 9.999, 7.71], [1.799, 3.466, 8.658], [5.679, 4.941, 7.485], [5.818, 0.955, 5.537], [8.64, 6.947, 14.741], [1.825, 1.175, 6.392], [7.062, 7.586, 10.98], [1.164, 7.209, 6.603], [4.845, 2.131, 6.088], [5.746, 4.946, 5.852], [6.428, 3.896, 9.816], [4.518, 4.489, 11.546], [1.703, 10.051, 6.397], [1.006, 1.337, 10.458], [1.507, 7.168, 12.601], [3.712, 7.229, 15.511], [6.732, 0.992, 12.461], [5.318, 7.782, 7.726], [0.31, 5.913, 7.177], [3.46, 8.271, 6.051], [2.177, 3.938, 12.036], [8.858, 8.914, 8.876], [5.643, 9.071, 8.659], [2.828, 8.705, 10.894], [2.117, 8.838, 8.476], [7.311, 4.863, 5.387], [4.976, 3.59, 5.336], [1.847, 2.175, 7.68], [2.095, 8.552, 6.878], [9.59, 7.567, 9.449], [0.986, 9.603, 13.683], [7.947, 0.272, 10.326], [9.296, 1.217, 6.218], [7.267, 7.921, 14.779], [3.146, 3.824, 9.454], [4.357, 10.012, 8.977], [9.771, 6.56, 8.202], [8.502, 7.045, 10.531], [6.4, 3.652, 8.169], [5.002, 7.804, 6.126], [8.697, 2.614, 5.642], [0.474, 7.714, 10.225], [8.28, 0.032, 5.668], [10.453, 0.237, 9.955], [9.028, 10.134, 12.79], [2.583, 6.107, 10.47], [9.074, 10.494, 9.174], [7.705, 10.393, 11.889], [8.61, 5.993, 13.495], [6.719, 10.214, 6.073], [3.318, 1.574, 5.814], [5.481, 2.404, 7.598], [0.918, 1.384, 12.069], [1.167, 0.655, 13.493], [8.514, 4.124, 6.2], [2.419, 0.674, 10.025], [6.064, 8.851, 5.448], [6.077, 4.67, 11.232], [6.169, 6.298, 11.174], [1.253, 4.799, 7.909], [1.826, 7.409, 11.082], [6.878, 2.48, 20.426], [8.693, 9.671, 18.24], [8.343, 2.478, 21.818], [9.895, 9.675, 16.635], [10.889, 4.341, 18.524], [1.625, 5.98, 20.429], [1.626, 9.485, 20.425], [1.628, 2.483, 20.435], [9.601, 9.493, 20.228], [4.389, 7.734, 22.184], [10.465, 1.219, 14.487], [10.819, 0.683, 18.638], [6.81, 9.501, 17.37], [7.195, 4.226, 22.248], [4.352, 9.494, 20.229], [0.814, 8.087, 16.567], [1.268, 2.394, 16.996], [4.388, 4.232, 22.195], [5.765, 7.728, 20.719], [8.348, 5.977, 21.817], [7.803, 0.467, 15.0], [1.95, 7.733, 22.237], [9.604, 2.481, 20.236], [5.759, 0.73, 20.718], [6.824, 2.613, 17.817], [5.716, 5.638, 16.542], [8.229, 7.618, 18.27], [0.509, 0.733, 20.72], [3.124, 3.982, 18.211], [5.863, 1.005, 14.29], [6.677, 7.498, 16.884], [7.201, 7.728, 22.244], [4.472, 5.616, 18.151], [1.773, 4.43, 16.643], [8.348, 9.482, 21.814], [4.782, 10.144, 17.498], [8.302, 1.208, 18.161], [5.768, 1.021, 18.648], [3.098, 5.98, 21.814], [6.875, 9.48, 20.429], [3.096, 2.482, 21.823], [9.635, 4.232, 22.191], [9.359, 2.805, 16.175], [1.944, 0.73, 22.247], [3.252, 1.141, 18.328], [3.069, 6.334, 16.818], [0.424, 5.99, 16.572], [5.367, 9.698, 13.948], [9.635, 0.73, 22.193], [10.811, 7.681, 18.479], [5.669, 4.038, 18.646], [9.439, 5.882, 18.04], [7.192, 0.73, 22.243], [2.284, 9.522, 17.013], [4.386, 0.733, 22.191], [1.947, 4.234, 22.249], [0.513, 7.733, 20.716], [9.908, 2.56, 18.05], [2.735, 3.168, 13.761], [0.512, 4.23, 20.723], [4.978, 0.924, 16.145], [9.602, 5.983, 20.232], [9.64, 7.734, 22.185], [4.355, 5.978, 20.232], [3.097, 9.485, 21.813], [4.353, 2.485, 20.237], [5.76, 4.227, 20.723], [8.879, 3.38, 13.937], [6.876, 5.976, 20.432], [5.366, 4.544, 14.755], [5.488, 7.381, 18.568], [4.506, 6.372, 14.376], [4.714, 8.302, 16.241], [1.753, 0.696, 17.497], [3.5, 4.154, 15.433], [10.183, 2.87, 14.749], [8.185, 3.104, 15.259], [1.072, 3.696, 14.808], [4.793, 2.8, 13.818], [3.535, 2.618, 18.867], [9.899, 7.978, 14.87], [8.264, 4.541, 13.199], [8.344, 6.222, 16.204], [2.558, 1.235, 14.045], [1.495, 8.159, 13.688], [2.27, 7.799, 15.011], [8.333, 4.006, 18.222], [6.71, 3.162, 15.77], [6.407, 8.672, 13.706], [9.318, 10.176, 14.614]]}, "run_times": ["melt and quench of 2 cells with the learned potential PET-MAD, 64 runs (162 atoms): 3,351 to 7,059 s each on 4 vCPUs (AMD EPYC).", "r²SCAN relaxation, 128 runs (162 atoms): 124 to 1,234 s each on 16 vCPUs (AMD EPYC, Intel Xeon).", "HSE06 single point, 4 runs (162 atoms): 381 to 1,154 s each on 16 vCPUs (AMD EPYC, Intel Xeon)."]}